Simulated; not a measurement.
{"material": "Pd(111) on BaWO₄(101) (scheelite structure)", "family": "metal films on oxides and halides", "design": {"metal": "Pd(111)", "substrate": "BaWO4(101)"}, "interface": "Pd(111) on BaWO₄(101) (scheelite structure)", "metal_structure": "fcc", "model": "A clean film on a clean face, at 0 K. It is strained to a common cell with at least six of its atoms to a layer, and never to a smaller one or a multiple of that, even where the two lattices match, so it usually meets the face at many different sites. The work of adhesion is the work to part them, or twice the metal's surface energy if that is less. The contact angle follows from it by the Young–Dupré equation.", "method": "r²SCAN+rVV10 with PAW at 450 eV, in the DFT code. The learned potential PET-MAD searched for the face's reconstruction and the film's placing, and DFT relaxed the lowest that it found, with the ceramic's lower half held and the film's outer layers rigid. There is no dipole correction. Each material's crystal and surface energy, and an insulator's band edges, were calculated once beforehand, and aren't among this design's timed runs.", "check_against_measurements": {"summary": "The work of adhesion was compared with published wetting, mostly read at second hand (Harding 1970, Ogino 1973, Li 1992, Gladkikh 2015, and others). Nearly all is of liquid drops, whose works were divided by 0.78, the median ratio of the liquids' measured tensions to the calculated surface energies. On 46 pairs, changes were 0.73 J/m² off, against 0.84 for predicting none, but changes of substrate alone were no better than predicting none, and Fe, Co and Ni on silica came out about 1 J/m² too low. So the least change is supported only for a change of metal. A single contact angle, fitted to all pairs, does better, at 0.60. Pairs that reacted in the laboratory were left out, though some are allowed here, such as Ti on MgO. The angle was not scored, and the height and the barrier are unchecked. Three pairs that were found later, on Y₂O₃ and BaTiO₃, were missed by 0.4 to 0.6 J/m², and leave those figures nearly as they are. Only 16 of the listed crystals were compared, so the rest are unchecked, as are films of Sb, Bi and compounds.", "properties": {"work of adhesion": {"bar": "missed, with an error in a change of 0.73 J/m² where at most 0.45 was allowed, and 73% of signs right where 80% were needed", "least_change_taken_as_resolved": "0.8 J/m²"}}, "failed": {"a work of adhesion's change between two substrates": "an error in a change of 0.68 J/m², against a bar of 0.45 and 0.60 for predicting no change"}}, "warnings": ["There is no Hubbard U, and no spin unless the metal is a magnet, so electrons that pass to the oxide's cations are poorly described."], "work_of_adhesion_J_per_m2": 0.66, "work_to_part_J_per_m2": 0.66, "work_to_part_before_sides_relax_J_per_m2": 0.76, "work_to_part_by_PET_MAD_J_per_m2": 0.36, "given_back_as_sides_relax_J_per_m2": {"film": 0.04, "ceramic": 0.06}, "contact_angle_degrees": 131, "metal_surface_energy_J_per_m2": 1.89, "ceramic_surface_energy_mean_of_both_faces_J_per_m2": 0.69, "first_layer_above_highest_ceramic_atom_angstrom": 2.32, "first_layer_to_nearest_ceramic_atom": {"Pd–Ba": {"least_angstrom": 2.92, "mean_angstrom": 3.68, "film_atoms": 12, "film_atoms_near_the_least": 2, "near_means_within_angstrom": 0.35}, "Pd–O": {"least_angstrom": 2.3, "mean_angstrom": 3.1, "film_atoms": 12, "film_atoms_near_the_least": 4, "near_means_within_angstrom": 0.35}, "Pd–W": {"least_angstrom": 3.5, "mean_angstrom": 4.29, "film_atoms": 12, "film_atoms_near_the_least": 5, "near_means_within_angstrom": 0.35}}, "in_the_top_angstrom_of_a_cell_of_the_bare_face": "3 O and 1 Ba", "area_angstrom2": 77.3, "film_principal_strains": [0.0202, -0.0372], "angle_as_laid_between_film_shortest_in_plane_bond_and_face_shortest_repeat_degrees": 0.0, "k_mesh": [5, 2, 1], "electron_barrier_with_HSE06_edges_eV": 3.1, "ceramic_HSE06_gap_on_its_mesh_eV": 6.33, "barrier_range_over_the_middle_atoms_eV": 0.28, "barrier_definition": "The bulk's HSE06 conduction edge, lined up on the electrostatic potential at the slab's middle atoms, less the slab's r²SCAN+rVV10 Fermi level. The range is the span of those atoms' line-ups. That span is between single sites of a thin, relaxed slab, and isn't the mean's error. In 173 test designs the innermost atoms alone moved the mean by at most about 0.25 eV.", "bulk_HSE06_and_r2SCAN_edges_seconds_on_16_CPUs": 168, "crystals": ["BaWO₄ is indexed in I41/a, with a = 5.615 Å, c = 12.570 Å, as DFT relaxed it. It started from the Materials Project's entry mp-19048, which PET-MAD relaxed first."], "structure_relaxed_by_PET_MAD": {"cell_angstrom": [[2.12, 5.199, 0.0], [-12.748, 5.199, 0.0], [0.0, 0.0, 29.105]], "elements": ["Ba", "Ba", "O", "O", "O", "O", "O", "O", "W", "W", "O", "O", "O", "O", "W", "W", "O", "O", "O", "O", "O", "O", "Ba", "Ba", "Ba", "Ba", "O", "O", "O", "O", "O", "O", "W", "W", "O", "O", "O", "O", "W", "W", "O", "O", "O", "O", "O", "O", "Ba", "Ba", "Pd", "Pd", "Pd", "Pd", "Pd", "Pd", "Pd", "Pd", "Pd", "Pd", "Pd", "Pd", "Pd", "Pd", "Pd", "Pd", "Pd", "Pd", "Pd", "Pd", "Pd", "Pd", "Pd", "Pd", "Pd", "Pd", "Pd", "Pd", "Pd", "Pd", "Pd", "Pd", "Pd", "Pd", "Pd", "Pd", "Pd", "Pd", "Pd", "Pd", "Pd", "Pd", "Pd", "Pd", "Pd", "Pd", "Pd", "Pd"], "positions_angstrom": [[-4.735, 4.893, 5.621], [-10.049, 10.092, 5.621], [0.157, 4.12, 5.5], [-7.277, 4.12, 5.5], [-2.626, 3.437, 5.849], [-7.94, 8.636, 5.849], [-2.678, 6.441, 6.377], [-10.112, 6.441, 6.377], [-1.026, 3.404, 6.611], [-6.34, 8.603, 6.611], [-0.538, 1.693, 6.879], [-5.852, 6.892, 6.879], [-5.365, 3.645, 7.792], [-10.678, 8.844, 7.792], [-4.781, 1.962, 7.989], [-10.095, 7.161, 7.989], [-1.059, 4.262, 8.184], [-8.493, 4.262, 8.184], [-3.159, 2.045, 8.727], [-8.473, 7.244, 8.727], [-3.73, 6.19, 9.04], [-11.164, 6.19, 9.04], [-1.073, 0.438, 9.259], [-6.387, 5.637, 9.259], [-2.56, 4.149, 10.5], [-10.015, 4.063, 10.518], [-5.254, 3.805, 10.936], [-10.573, 8.908, 10.913], [-0.492, 2.482, 10.944], [-5.782, 7.665, 10.993], [-0.486, 5.477, 11.938], [-7.948, 5.34, 11.874], [1.093, 2.562, 11.765], [-4.196, 7.846, 11.8], [-3.445, 6.232, 11.924], [-10.98, 6.114, 11.912], [-3.099, 2.966, 12.91], [-8.575, 7.911, 12.98], [-2.774, 1.282, 13.4], [-8.196, 6.222, 13.406], [0.918, 3.109, 13.426], [-6.464, 3.158, 13.477], [-1.272, 1.251, 14.358], [-6.716, 6.187, 14.396], [-1.936, 5.936, 14.531], [-9.458, 5.489, 14.45], [-4.433, 4.949, 14.045], [-11.985, 4.804, 14.018], [-12.809, 9.53, 16.795], [-11.751, 12.148, 16.678], [-14.435, 11.697, 16.712], [-17.061, 11.304, 16.939], [-13.356, 14.298, 16.816], [-16.017, 13.892, 16.869], [-18.641, 13.471, 16.781], [-21.299, 13.05, 16.794], [-17.571, 16.096, 16.716], [-20.235, 15.65, 16.694], [-10.163, 9.991, 16.956], [-9.092, 12.61, 16.82], [-11.267, 8.916, 19.143], [-10.202, 11.54, 19.126], [-12.849, 11.082, 19.055], [-15.495, 10.638, 19.114], [-11.799, 13.662, 19.057], [-14.449, 13.219, 19.067], [-17.115, 12.836, 19.147], [-19.754, 12.396, 19.078], [-16.048, 15.415, 19.135], [-18.684, 15.015, 19.034], [-21.319, 14.572, 19.092], [-20.286, 17.159, 19.074], [-9.748, 8.308, 21.358], [-8.687, 10.907, 21.358], [-11.342, 10.474, 21.358], [-13.997, 10.041, 21.358], [-10.282, 13.074, 21.358], [-12.937, 12.64, 21.358], [-15.591, 12.207, 21.358], [-18.246, 11.774, 21.358], [-14.531, 14.807, 21.358], [-17.186, 14.373, 21.358], [-19.841, 13.94, 21.358], [-18.78, 16.54, 21.358], [-12.58, 9.463, 23.605], [-11.52, 12.063, 23.605], [-14.175, 11.629, 23.605], [-16.83, 11.196, 23.605], [-13.115, 14.229, 23.605], [-15.77, 13.796, 23.605], [-18.424, 13.362, 23.605], [-21.079, 12.929, 23.605], [-17.364, 15.962, 23.605], [-20.019, 15.529, 23.605], [-9.926, 9.896, 23.605], [-8.866, 12.496, 23.605]]}, "structure_relaxed_by_DFT": {"cell_angstrom": [[2.12, 5.199, 0.0], [-12.748, 5.199, 0.0], [0.0, 0.0, 29.105]], "elements": ["Ba", "Ba", "O", "O", "O", "O", "O", "O", "W", "W", "O", "O", "O", "O", "W", "W", "O", "O", "O", "O", "O", "O", "Ba", "Ba", "Ba", "Ba", "O", "O", "O", "O", "O", "O", "W", "W", "O", "O", "O", "O", "W", "W", "O", "O", "O", "O", "O", "O", "Ba", "Ba", "Pd", "Pd", "Pd", "Pd", "Pd", "Pd", "Pd", "Pd", "Pd", "Pd", "Pd", "Pd", "Pd", "Pd", "Pd", "Pd", "Pd", "Pd", "Pd", "Pd", "Pd", "Pd", "Pd", "Pd", "Pd", "Pd", "Pd", "Pd", "Pd", "Pd", "Pd", "Pd", "Pd", "Pd", "Pd", "Pd", "Pd", "Pd", "Pd", "Pd", "Pd", "Pd", "Pd", "Pd", "Pd", "Pd", "Pd", "Pd"], "positions_angstrom": [[-4.735, 4.893, 5.621], [-10.049, 10.092, 5.621], [0.157, 4.12, 5.5], [-7.277, 4.12, 5.5], [-2.626, 3.437, 5.849], [-7.94, 8.636, 5.849], [-2.678, 6.441, 6.377], [-10.112, 6.441, 6.377], [-1.026, 3.404, 6.611], [-6.34, 8.603, 6.611], [-0.538, 1.693, 6.879], [-5.852, 6.892, 6.879], [-5.365, 3.645, 7.792], [-10.678, 8.844, 7.792], [-4.781, 1.962, 7.989], [-10.095, 7.161, 7.989], [-1.059, 4.262, 8.184], [-8.493, 4.262, 8.184], [-3.159, 2.045, 8.727], [-8.473, 7.244, 8.727], [-3.73, 6.19, 9.04], [-11.164, 6.19, 9.04], [-1.073, 0.438, 9.259], [-6.387, 5.637, 9.259], [-2.565, 4.138, 10.48], [-10.016, 4.07, 10.5], [-5.25, 3.741, 10.862], [-10.566, 8.892, 10.861], [-0.492, 2.48, 10.962], [-5.8, 7.658, 10.996], [-0.484, 5.477, 11.814], [-7.925, 5.36, 11.762], [1.104, 2.577, 11.759], [-4.198, 7.828, 11.776], [-3.47, 6.205, 11.925], [-10.963, 6.13, 11.921], [-3.103, 2.936, 12.863], [-8.568, 7.918, 12.917], [-2.74, 1.246, 13.308], [-8.14, 6.229, 13.31], [0.947, 3.179, 13.402], [-6.445, 3.208, 13.432], [-1.208, 1.218, 14.214], [-6.622, 6.23, 14.231], [-1.882, 5.853, 14.436], [-9.374, 5.465, 14.367], [-4.39, 4.904, 14.043], [-11.91, 4.799, 14.012], [-12.785, 9.506, 16.773], [-11.722, 12.124, 16.634], [-14.391, 11.676, 16.66], [-17.02, 11.294, 16.882], [-13.326, 14.288, 16.796], [-15.976, 13.869, 16.82], [-18.608, 13.461, 16.752], [-21.265, 13.036, 16.776], [-17.53, 16.082, 16.698], [-20.196, 15.646, 16.645], [-10.133, 9.966, 16.91], [-9.063, 12.588, 16.782], [-11.271, 8.913, 19.087], [-10.21, 11.541, 19.058], [-12.851, 11.087, 18.994], [-15.495, 10.643, 19.063], [-11.802, 13.661, 19.02], [-14.459, 13.219, 19.023], [-17.12, 12.834, 19.086], [-19.754, 12.39, 19.034], [-16.054, 15.415, 19.068], [-18.693, 15.012, 18.988], [-21.323, 14.571, 19.046], [-20.294, 17.151, 19.025], [-9.764, 8.308, 21.299], [-8.703, 10.908, 21.299], [-11.358, 10.474, 21.299], [-14.013, 10.041, 21.299], [-10.298, 13.074, 21.299], [-12.953, 12.641, 21.299], [-15.607, 12.207, 21.299], [-18.262, 11.774, 21.299], [-14.547, 14.807, 21.299], [-17.202, 14.374, 21.299], [-19.857, 13.94, 21.299], [-18.796, 16.54, 21.299], [-12.596, 9.463, 23.546], [-11.536, 12.063, 23.546], [-14.191, 11.63, 23.546], [-16.846, 11.196, 23.546], [-13.131, 14.229, 23.546], [-15.786, 13.796, 23.546], [-18.44, 13.363, 23.546], [-21.095, 12.929, 23.546], [-17.38, 15.962, 23.546], [-20.035, 15.529, 23.546], [-9.942, 9.897, 23.546], [-8.882, 12.496, 23.546]]}, "run_times": ["search of a film's placings with PET-MAD (96 atoms): 111 s on 16 vCPUs (AMD EPYC).", "r²SCAN+rVV10 relaxation of a slab, 5 runs (48 to 96 atoms): 27 to 287 s each on 16 vCPUs (AMD EPYC, Intel Xeon).", "r²SCAN+rVV10 levels of a slab (96 atoms): 161 s on 16 vCPUs (Intel Xeon)."]}